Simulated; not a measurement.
{"title": "Na dissolved in Nb₂N", "series": ["Guests in Nb₂N, between the sites", "Guests in Nb₂N, on the Nb site", "Na in conducting nitrides, between the sites", "Na in conducting nitrides, on a metal's site"], "method": "Plane-wave PAW DFT in our DFT code, in a neutral periodic cell of the ideal crystal, of fixed size, at 0 K, with no zero-point energy or spin–orbit coupling. The learned potentials PET-MAD-S 1.6 and PET-OMat-S 1.0 proposed starting structures, and give none of the values. r²SCAN relaxed them with quicker settings: a 2×2×2 k-mesh, a smearing of 0.2 eV, coarser grids, larger cores for a host's late metals, and plane waves that fade out around 390 eV. r²SCAN's energies are single points at those structures, on a 6×6×6 mesh (interpolated from a coarser one) with that cutoff at 510 eV and a search for lower electronic and magnetic states, and are extrapolated from a smearing of 0.1 eV to none. PBEsol, RPBE and optB86b-vdW gave single points on the coarse mesh, with spin only where r²SCAN has moments and with those structures stretched to each one's own lattice, and take r²SCAN's correction for the mesh.", "definitions": "A solution energy is that of putting one guest atom in the crystal, and is positive where that costs energy. The guest comes from body-centred cubic Na. A removed host atom goes to a reservoir at either of two limits. Each is where the host meets that pure element (body-centred cubic Nb; N₂ gas) or, if that comes first, where the other element's vacancies cost nothing. Each method has its own limits, which are named as in r²SCAN. These are outer bounds, which ignore antisites, the host's other compounds and any that the guest would form. A relaxation volume is by how much the defect would swell the crystal at a fixed shape (which the bulk modulus also assumes), from the cell's pressure. The strain energy is roughly what that swelling would take off the solution energy, and hasn't been taken off. A route's highest saddle includes the making of any vacancy, and so is its activation energy in equilibrium, along its easiest direction. Routes and sites that aren't listed aren't compared, and may be lower.", "known_errors": "These solution energies haven't been checked against measurements. Interstitials' barriers in compounds haven't been checked against measurements. In compounds, activation energies were on average 51% off the measured ones, and 9 of 10 were too high. That misses our mark for the values. In tests, a final mesh 1.6 times as dense moved 9 solution energies by 0.03 eV on average (0.9% of their size, and 0.06 eV at most). Cells of twice the size moved 15 solution energies by 0.05 eV on average (1.4% of their size, and 0.19 eV at most). VASP in our DFT code's place moved 9 solution energies by 0.01 eV on average (0.3% of their size, and 0.03 eV at most).", "host": {"name": "Nb₂N", "structure": "ε-Fe₂N type, a hexagonal metal with half its octahedral holes filled", "space_group": "P-31m (162)", "r²SCAN lattice constants, Å": [5.304, 5.304, 4.977], "r²SCAN bulk modulus, GPa": 270, "supercell": "108 sites, at least 11.72 Å from their images", "formation energy, eV per atom": {"r²SCAN": -1.05, "PBEsol": -1.07, "RPBE": -0.81, "optB86b-vdW": -1.05}, "r²SCAN mean Bader charges, e": {"Nb": 0.89, "N": -1.78}, "r²SCAN chemical potentials, in eV from the pure elements'": {"Nb-rich": {"Nb": 0.0, "N": -3.15}, "N-rich": {"Nb": -1.58, "N": 0.0}}}, "sites": {"on the Nb site": {"solution energy, eV": {"against pure Nb": {"r²SCAN": 2.5, "PBEsol": 2.8, "RPBE": 2.61, "optB86b-vdW": 2.64}, "Nb-rich": {"r²SCAN": 2.5, "PBEsol": 2.8, "RPBE": 2.61, "optB86b-vdW": 2.64}, "N-rich": {"r²SCAN": 0.92, "PBEsol": 1.19, "RPBE": 1.39, "optB86b-vdW": 1.06}}, "agreement": "r²SCAN, PBEsol, RPBE and optB86b-vdW put its value against pure Nb from 2.50 to 2.80 eV, a spread of 12% of r²SCAN's value.", "in r²SCAN": {"guest's nearest atoms' distances, Å": {"N": [2.25, 2.26, 2.26]}, "guest's Bader charge, e": 0.77, "guest's Bader volume, Å³": 6.7, "guest's moment, μB": 0.0, "relaxation volume, Å³": 1.3, "those distances in the perfect crystal, Å": {"N": [2.16, 2.17, 2.17]}, "guest's distance from the site, Å": 0.02, "largest move of a host atom, Å": 0.1, "strain energy of the fixed cell, eV": 0.0, "atoms around the guest (x y z from it, Å)": "N -0.92 1.60 1.28; N 1.84 0.02 -1.31; N -0.93 -1.58 -1.31; Nb -1.76 0.00 2.43; Nb 0.88 1.53 2.43; Nb 0.89 -1.54 -2.47; Nb -0.04 -3.05 -0.03; Nb 2.66 -1.49 -0.03; Nb -2.66 1.54 0.01; Nb 0.00 3.07 0.01; Nb 2.67 1.54 -0.04; Nb -2.66 -1.54 -0.04; Nb 0.93 1.50 -2.55; Nb -1.77 -0.06 -2.55; Nb 0.91 -1.57 2.54"}}, "added, as an interstitial": {"solution energy, eV": {"r²SCAN": 7.65, "PBEsol": 7.79, "RPBE": 7.8, "optB86b-vdW": 7.5}, "agreement": "r²SCAN, PBEsol, RPBE and optB86b-vdW put it from 7.50 to 7.80 eV, a spread of 4% of r²SCAN's value.", "in r²SCAN": {"form": "The guest lies off the sites, 1.81 Å from the nearest.", "guest's nearest atoms' distances, Å": {"Nb": [2.31, 2.38, 2.38, 2.63, 2.64, 2.68], "N": [2.46, 2.54, 2.54, 2.63]}, "guest's Bader charge, e": 0.66, "guest's Bader volume, Å³": 5.9, "guest's moment, μB": 0.0, "relaxation volume, Å³": 11.8, "atoms around the guest (x y z from it, Å)": "Nb -0.80 -1.38 -1.68; Nb -1.80 0.64 1.42; Nb 1.45 -1.24 1.41; N 0.27 0.46 2.40; N -2.32 -1.02 -0.07; N 0.28 -2.52 -0.07; N 0.26 0.46 -2.58; Nb -0.64 2.11 -1.43; Nb 2.15 0.50 -1.43; Nb 1.19 2.06 1.23; N -2.39 2.04 -0.11; N 2.97 -1.05 -0.11; Nb -1.48 -2.56 1.14", "strain energy of the fixed cell, eV": 0.08}}}, "compared": {"Nb-rich": {"lowest of these sites": {"r²SCAN": "Nb site", "PBEsol": "Nb site", "RPBE": "Nb site", "optB86b-vdW": "Nb site"}, "each route's highest saddle over the guest on its lowest site, eV": {"as an interstitial": {"r²SCAN": 5.65, "PBEsol": 5.54, "RPBE": 5.68, "optB86b-vdW": 5.46}, "by Nb vacancies": {"r²SCAN": 6.15, "PBEsol": 6.46, "RPBE": 5.71, "optB86b-vdW": 6.26}}, "lowest of these routes": {"r²SCAN": "as an interstitial", "PBEsol": "as an interstitial", "RPBE": "as an interstitial", "optB86b-vdW": "as an interstitial"}}, "N-rich": {"lowest of these sites": {"r²SCAN": "Nb site", "PBEsol": "Nb site", "RPBE": "Nb site", "optB86b-vdW": "Nb site"}, "each route's highest saddle over the guest on its lowest site, eV": {"as an interstitial": {"r²SCAN": 7.23, "PBEsol": 7.14, "RPBE": 6.9, "optB86b-vdW": 7.04}, "by Nb vacancies": {"r²SCAN": 4.57, "PBEsol": 4.86, "RPBE": 4.49, "optB86b-vdW": 4.68}}, "lowest of these routes": {"r²SCAN": "by Nb vacancies", "PBEsol": "by Nb vacancies", "RPBE": "by Nb vacancies", "optB86b-vdW": "by Nb vacancies"}}}, "run_times": ["r²SCAN relaxation of the perfect supercell, in our DFT code (108 atoms): 61 s on 16 vCPUs (AMD EPYC).", "r²SCAN single points at the full cutoff, on the fine mesh with a search for lower electronic states, and on the coarse mesh, in our DFT code (108 atoms): 679 s on 16 vCPUs (AMD EPYC).", "single points in PBEsol, RPBE, optB86b-vdW, in our DFT code (108 atoms): 146 s on 8 vCPUs (AMD EPYC).", "relaxations of a reference crystal or molecule in each functional, in our DFT code, 8 runs (1 to 9 atoms): 7 to 87 s each on 8 vCPUs (AMD EPYC).", "a search for single sites' forms with the learned potential PET-OMat-S 1.0, which only proposes structures (108 atoms): 46 s on 4 vCPUs (AMD EPYC).", "r²SCAN relaxations of one site, in our DFT code (108 atoms): 112 s on 8 vCPUs (Intel Xeon 6975P-C).", "r²SCAN single points at the full cutoff, on the fine mesh with a search for lower electronic states, and on the coarse mesh, in our DFT code, 4 runs (108 to 109 atoms): 32 to 37 s each on one H100.", "single points in PBEsol, RPBE, optB86b-vdW, in our DFT code, 2 runs (108 to 109 atoms): 10 to 25 s each on one H100.", "a search for forms and paths with the learned potential PET-OMat-S 1.0, which only proposes structures (109 atoms): 873 s on 8 vCPUs (Intel Xeon).", "a stretch of the search for the lowest path, which is many r²SCAN relaxations and elastic bands, in our DFT code (109 atoms): 140 s on one H100."]}